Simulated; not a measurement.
{"formula": "ZrInGa2", "space_group": "P4/mmm", "property": "Bader charges", "method": {"name": "r²SCAN, with Bader's analysis of the density", "program": "our DFT code", "known_error": "In our tests on over 100 crystals, our DFT code's and VASP's mean charges of an element differed by 0.01 e in the median, and by about 0.3 e at most, in perchlorates, where our DFT code's match a calculation with all the electrons."}, "notes": ["A Bader charge is not an oxidation state: in a salt it's usually smaller, and in an alloy it also counts how the atoms share the space.", "Our own script averages the atoms' charges, and gives any maximum of the density on a bond between two like atoms of a non-metal or metalloid to those atoms.", "Electrons between the atoms, as in an electride, count as an atom's unless the density has a maximum there."], "structure": {"cell": {"a": 4.331, "c": 4.029}, "sites": [["Zr", "1a", 0, 0, 0], ["In", "1c", 0.5, 0.5, 0], ["Ga", "2e", 0, 0.5, 0.5]], "relaxed_in": "r²SCAN", "starting_structure": "a calculated one from the Alexandria database"}, "values": {"mean_charges_e": {"Zr": 1.28, "In": -0.21, "Ga": -0.53}, "mean_basin_volumes_Å3": {"Zr": 15.9, "In": 21.1, "Ga": 19.3}}, "ground_state": {"method": "r²SCAN", "program": "our DFT code", "energy_above_hull_meV_per_atom": 99, "magnetic_order": "none"}, "run_times": {"this_property": ["Our DFT code, r²SCAN single point with Bader charges (4 atoms, 2,662 k-points): 15 s on 4 vCPUs (AMD EPYC)."]}}